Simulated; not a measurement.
{"material": "amorphous Si₀.₆Zn₀.₄O₁.₆ on GaN", "family": "amorphous insulators on GaN and silicon carbide", "design": {"channel": "GaN", "host": "Si", "guest": "Zn", "share": 0.4, "nitrogen": 0}, "what": "one cell of amorphous Si₀.₆Zn₀.₄O₁.₆", "formula": "Zn19O75Si28", "method": "Quenched from the melt with the learned potential PET-MAD, which also gave the vibrations, and relaxed with its cell in r²SCAN (our DFT code). The gap with vibrations is from one snapshot, so its difference from the gap at rest is noisy. A gap is at Γ. It passes over one filled level for every 20 anions, and up to as many empty ones that are spread over fewer than ten atoms. The optical permittivity is from r²SCAN in VASP.", "check_against_measurements": {"summary": "Barriers for holes were compared with 18 photoemission values from three groups, mostly of simple oxides on GaN. A change of insulator within one group's values was 0.63 eV off, against 1.03 eV for predicting no change, but among the metal oxides alone it was hardly better than predicting no change. Barriers for electrons failed the same check (1.6 eV off, no better than no change), and oxynitrides, the interface's own dipole and the other properties are unchecked.", "properties": {"barrier for holes": {"bar": "missed, with an error in a change of 0.63 eV, where 0.5 was allowed and predicting no change gives 1.03", "least_change_taken_as_resolved": "0.65 eV"}}, "failed": {"barrier for electrons": "an error in a change of 1.63 eV, against a bar of 0.50 and 1.60 for predicting no change"}}, "known_limit": "Against 12 measured cases on GaN and SiC, ten of this method's conduction edges were within about 0.8 eV, as often high as low. MgO's was about 3 eV too low, and that of an oxide of Al and Ti 1.5 eV too high. So a change in the barrier for electrons between insulators was no better than predicting none.", "caveats": ["By our own rule, a cell is partly crystallised if its cations' strongest Bragg peak is over half a perfect crystal's. Glassy ones have 0.15 to 0.4 of it, and some lie between.", "The hybrid's gaps of these glasses can miss those of real films by about 2 eV either way. Silica's is 9.9 eV against a measured 8.9 (Afanas'ev and Stesmans, 2000), and MgO's barriers on GaN are 2.3 eV for holes and 0.1 for electrons, against a measured 1.2 and 2.8 (Supardan and colleagues, 2019)."], "quench_ps": 14.4, "partly_crystallised": false, "density_g_cm3": 3.029, "optical_permittivity_zz": 2.438, "gap_ev": {"r2scan": 3.578, "hse06": 4.83, "dielectric_dependent_pbe0": 7.228, "dielectric_dependent_pbe0_with_vibrations": 7.023}, "cations": {"Si": {"anions_around": 4.0, "median_bond_angstrom": 1.621}, "Zn": {"anions_around": 3.895, "median_bond_angstrom": 1.95}}, "largest_force_left_ev_angstrom": 0.027, "structure_from_learned_potential": {"lattice_angstrom": [[12.158, 0.0, 0.0], [0.0, 12.158, 0.0], [0.0, 0.0, 12.158]], "sites_fractional": [["O", 0.9234, 0.7625, 0.1769], ["O", 0.6371, 0.4016, 0.5805], ["O", 0.4559, 0.6775, 0.5232], ["Zn", 0.502, 0.3931, 0.6393], ["Zn", 0.6468, 0.1688, 0.8121], ["Si", 0.7007, 0.125, 0.4687], ["Si", 0.6764, 0.6894, 0.7195], ["O", 0.4062, 0.4039, 0.5128], ["O", 0.3393, 0.3218, 0.3295], ["O", 0.7117, 0.8173, 0.7364], ["Si", 0.2304, 0.298, 0.0345], ["Si", 0.4431, 0.3227, 0.8785], ["Zn", 0.4367, 0.7725, 0.3996], ["Zn", 0.8398, 0.0862, 0.8953], ["O", 0.7455, 0.6116, 0.8023], ["O", 0.7641, 0.4569, 0.9639], ["Si", 0.0855, 0.7972, 0.8222], ["O", 0.3246, 0.315, 0.9398], ["Si", 0.8691, 0.9248, 0.4512], ["O", 0.1174, 0.2527, 0.9785], ["O", 0.4187, 0.5207, 0.3403], ["Si", 0.6721, 0.3041, 0.3079], ["Si", 0.2419, 0.0516, 0.4821], ["O", 0.5763, 0.0853, 0.4977], ["Si", 0.9886, 0.8616, 0.2357], ["Si", 0.4361, 0.3933, 0.3826], ["Si", 0.4407, 0.6924, 0.6557], ["Zn", 0.9878, 0.7106, 0.0356], ["O", 0.5304, 0.6454, 0.0106], ["O", 0.8968, 0.6246, 0.5721], ["O", 0.1934, 0.9735, 0.0071], ["O", 0.7651, 0.3795, 0.3667], ["Si", 0.0391, 0.5485, 0.7759], ["O", 0.3425, 0.9941, 0.7903], ["O", 0.1174, 0.6235, 0.0462], ["O", 0.1997, 0.4732, 0.4799], ["O", 0.0249, 0.8455, 0.9374], ["Si", 0.0482, 0.1841, 0.8898], ["O", 0.9291, 0.2314, 0.8632], ["O", 0.4486, 0.0945, 0.3146], ["O", 0.027, 0.6839, 0.7866], ["O", 0.4362, 0.4933, 0.122], ["Si", 0.7373, 0.3293, 0.6238], ["Si", 0.1828, 0.8291, 0.3941], ["Zn", 0.3267, 0.5643, 0.5107], ["Zn", 0.544, 0.9607, 0.2291], ["O", 0.1996, 0.4214, 0.0796], ["Zn", 0.3047, 0.4923, 0.7783], ["O", 0.4536, 0.868, 0.91], ["O", 0.1149, 0.1596, 0.7802], ["O", 0.8495, 0.6508, 0.995], ["O", 0.2117, 0.7779, 0.8573], ["O", 0.1213, 0.8123, 0.5152], ["O", 0.407, 0.3734, 0.7569], ["Zn", 0.6428, 0.1759, 0.0811], ["O", 0.776, 0.0165, 0.4617], ["Zn", 0.8122, 0.6569, 0.165], ["Si", 0.8209, 0.5615, 0.9015], ["Zn", 0.2198, 0.6343, 0.9274], ["O", 0.4612, 0.6857, 0.2196], ["O", 0.9307, 0.5073, 0.8431], ["O", 0.8191, 0.8031, 0.4705], ["O", 0.5942, 0.8239, 0.1349], ["O", 0.5643, 0.0477, 0.1064], ["O", 0.2628, 0.5917, 0.1998], ["Si", 0.835, 0.4903, 0.3478], ["O", 0.172, 0.0083, 0.5926], ["O", 0.4166, 0.8194, 0.6901], ["O", 0.6635, 0.611, 0.1684], ["O", 0.7475, 0.2135, 0.5541], ["O", 0.7584, 0.0467, 0.7588], ["O", 0.5548, 0.3471, 0.3514], ["Zn", 0.1076, 0.5011, 0.3675], ["O", 0.3559, 0.5627, 0.9208], ["O", 0.2699, 0.2116, 0.1227], ["O", 0.0361, 0.4975, 0.6512], ["Si", 0.1576, 0.5327, 0.138], ["Si", 0.0651, 0.9592, 0.011], ["O", 0.5112, 0.9094, 0.3786], ["O", 0.7102, 0.9282, 0.9241], ["Si", 0.4465, 0.9128, 0.7816], ["O", 0.6954, 0.1782, 0.3449], ["O", 0.0187, 0.944, 0.1345], ["O", 0.9476, 0.4757, 0.4312], ["O", 0.5163, 0.4225, 0.939], ["O", 0.7326, 0.1879, 0.9574], ["Si", 0.4608, 0.5313, 0.9938], ["Si", 0.4753, 0.0322, 0.4282], ["O", 0.5467, 0.6594, 0.7326], ["Zn", 0.2425, 0.3232, 0.4651], ["Si", 0.0773, 0.9105, 0.5932], ["Si", 0.6904, 0.9369, 0.794], ["Si", 0.3906, 0.5708, 0.2203], ["O", 0.846, 0.5051, 0.2177], ["O", 0.962, 0.952, 0.5435], ["O", 0.2113, 0.9617, 0.3873], ["Zn", 0.3009, 0.8995, 0.9342], ["Si", 0.9322, 0.496, 0.5685], ["O", 0.0955, 0.8085, 0.2952], ["O", 0.0684, 0.8846, 0.7235], ["Si", 0.5669, 0.6951, 0.131], ["O", 0.6939, 0.6686, 0.5887], ["O", 0.6749, 0.3108, 0.174], ["O", 0.0647, 0.5157, 0.2279], ["O", 0.2105, 0.1749, 0.4595], ["O", 0.2834, 0.7467, 0.388], ["Si", 0.7946, 0.6781, 0.5053], ["Zn", 0.8038, 0.321, 0.8913], ["O", 0.1558, 0.5168, 0.8268], ["O", 0.5086, 0.2112, 0.8686], ["O", 0.3399, 0.6055, 0.6727], ["Zn", 0.7212, 0.4554, 0.1176], ["O", 0.3713, 0.0299, 0.5124], ["O", 0.7769, 0.6021, 0.3966], ["Zn", 0.2231, 0.0682, 0.7448], ["Zn", 0.3519, 0.1891, 0.2432], ["Zn", 0.5781, 0.9236, 0.006], ["O", 0.8493, 0.4023, 0.6067], ["O", 0.7234, 0.2981, 0.7517], ["O", 0.9182, 0.9282, 0.3271], ["O", 0.0019, 0.0615, 0.9493], ["O", 0.5635, 0.9709, 0.7559]]}, "structure_after_r2scan": {"lattice_angstrom": [[12.498, -0.032, -0.209], [-0.032, 11.827, -0.106], [-0.209, -0.106, 11.978]], "sites_fractional": [["O", 0.9276, 0.7673, 0.1792], ["O", 0.6152, 0.4239, 0.5908], ["O", 0.4622, 0.6812, 0.5247], ["Zn", 0.4822, 0.4056, 0.6472], ["Zn", 0.6461, 0.18, 0.8099], ["Si", 0.7029, 0.1357, 0.4611], ["Si", 0.69, 0.6926, 0.7094], ["O", 0.404, 0.3636, 0.5107], ["O", 0.3305, 0.3323, 0.3121], ["O", 0.7251, 0.8228, 0.7333], ["Si", 0.2252, 0.2841, 0.039], ["Si", 0.4383, 0.3074, 0.8904], ["Zn", 0.4402, 0.7687, 0.396], ["Zn", 0.8318, 0.0841, 0.8995], ["O", 0.7631, 0.6123, 0.788], ["O", 0.7681, 0.4637, 0.9569], ["Si", 0.093, 0.7957, 0.8238], ["O", 0.3283, 0.2881, 0.9565], ["Si", 0.8821, 0.9426, 0.4514], ["O", 0.1155, 0.2554, 0.9663], ["O", 0.4181, 0.5206, 0.3571], ["Si", 0.6607, 0.3098, 0.2962], ["Si", 0.2576, 0.0464, 0.4821], ["O", 0.5886, 0.0806, 0.493], ["Si", 0.0007, 0.8639, 0.2397], ["Si", 0.4318, 0.3827, 0.3819], ["Si", 0.4537, 0.6796, 0.6582], ["Zn", 0.9947, 0.7058, 0.0426], ["O", 0.5169, 0.6434, 0.0195], ["O", 0.9044, 0.6403, 0.5633], ["O", 0.19, 0.9863, 0.9871], ["O", 0.7493, 0.3944, 0.3558], ["Si", 0.0401, 0.5434, 0.7727], ["O", 0.3443, 0.9921, 0.7878], ["O", 0.1194, 0.6166, 0.0529], ["O", 0.2025, 0.4732, 0.488], ["O", 0.0305, 0.8416, 0.938], ["Si", 0.0402, 0.1796, 0.8836], ["O", 0.925, 0.2289, 0.8533], ["O", 0.4429, 0.1014, 0.3203], ["O", 0.0337, 0.6826, 0.7775], ["O", 0.4343, 0.4861, 0.1335], ["Si", 0.718, 0.3516, 0.6229], ["Si", 0.1887, 0.8167, 0.4012], ["Zn", 0.3202, 0.5815, 0.4962], ["Zn", 0.5323, 0.9739, 0.2266], ["O", 0.2072, 0.4147, 0.082], ["Zn", 0.3016, 0.4786, 0.778], ["O", 0.4484, 0.867, 0.9195], ["O", 0.1019, 0.143, 0.7745], ["O", 0.8551, 0.6616, 0.9909], ["O", 0.2139, 0.7713, 0.8668], ["O", 0.1257, 0.8115, 0.5197], ["O", 0.398, 0.3496, 0.7655], ["Zn", 0.6196, 0.1874, 0.0554], ["O", 0.7961, 0.0415, 0.4583], ["Zn", 0.8106, 0.667, 0.1571], ["Si", 0.8298, 0.5659, 0.8962], ["Zn", 0.2172, 0.6234, 0.9343], ["O", 0.4649, 0.6831, 0.2325], ["O", 0.9398, 0.5079, 0.8486], ["O", 0.8221, 0.8229, 0.4663], ["O", 0.5851, 0.83, 0.1406], ["O", 0.5507, 0.057, 0.1006], ["O", 0.2667, 0.5902, 0.2073], ["Si", 0.8317, 0.4966, 0.3375], ["O", 0.1832, 0.0148, 0.5897], ["O", 0.4022, 0.796, 0.7059], ["O", 0.6661, 0.6184, 0.166], ["O", 0.733, 0.2372, 0.5457], ["O", 0.741, 0.0542, 0.756], ["O", 0.5466, 0.3431, 0.3444], ["Zn", 0.0998, 0.4913, 0.3795], ["O", 0.3484, 0.5494, 0.9269], ["O", 0.2402, 0.1915, 0.1313], ["O", 0.024, 0.4895, 0.6469], ["Si", 0.1628, 0.5248, 0.1458], ["Si", 0.0685, 0.9617, 0.0095], ["O", 0.5062, 0.9095, 0.3743], ["O", 0.7049, 0.9337, 0.925], ["Si", 0.4401, 0.9019, 0.7867], ["O", 0.6902, 0.1822, 0.3336], ["O", 0.0405, 0.9429, 0.1386], ["O", 0.9387, 0.4733, 0.4273], ["O", 0.5088, 0.4148, 0.9485], ["O", 0.7358, 0.1947, 0.9587], ["Si", 0.4522, 0.524, 0.0038], ["Si", 0.4792, 0.0343, 0.4311], ["O", 0.5655, 0.6649, 0.7302], ["Zn", 0.2502, 0.3215, 0.4641], ["Si", 0.0881, 0.9178, 0.5958], ["Si", 0.6829, 0.9382, 0.7917], ["Si", 0.3909, 0.5664, 0.2318], ["O", 0.8493, 0.5085, 0.2068], ["O", 0.9738, 0.9619, 0.5497], ["O", 0.2323, 0.9462, 0.3896], ["Zn", 0.3021, 0.9007, 0.9409], ["Si", 0.9213, 0.504, 0.5639], ["O", 0.1019, 0.799, 0.2987], ["O", 0.0856, 0.8902, 0.7277], ["Si", 0.5632, 0.6972, 0.1386], ["O", 0.7031, 0.6756, 0.576], ["O", 0.6595, 0.3203, 0.1616], ["O", 0.0724, 0.5026, 0.2324], ["O", 0.2286, 0.1667, 0.4344], ["O", 0.2842, 0.7268, 0.404], ["Si", 0.8018, 0.6935, 0.4966], ["Zn", 0.8087, 0.3232, 0.888], ["O", 0.1569, 0.5093, 0.8187], ["O", 0.517, 0.2014, 0.8899], ["O", 0.3763, 0.5673, 0.6681], ["Zn", 0.7212, 0.4582, 0.1083], ["O", 0.3837, 0.0323, 0.521], ["O", 0.7857, 0.618, 0.3827], ["Zn", 0.2231, 0.0677, 0.7626], ["Zn", 0.3231, 0.1782, 0.2583], ["Zn", 0.5777, 0.9274, 0.0065], ["O", 0.8247, 0.4295, 0.6032], ["O", 0.7157, 0.3123, 0.7509], ["O", 0.9389, 0.9396, 0.331], ["O", 0.9946, 0.0614, 0.9531], ["O", 0.5556, 0.9501, 0.7533]]}, "run_times": ["r²SCAN and HSE06 on the channel's crystal in our DFT code (4 atoms): 11 s on 16 vCPUs (Intel Xeon).", "melt, quench and vibrations of the glass with PET-MAD, 6 runs (122 atoms): 2,697 to 2,878 s each on 4 vCPUs (AMD EPYC).", "r²SCAN relaxation of the glass in our DFT code, 6 runs (122 atoms): 126 to 571 s each on 16 vCPUs (AMD EPYC).", "levels of the glass in our DFT code, once with HSE06 and twice with dielectric-dependent PBE0, 6 runs (122 atoms): 327 to 567 s each on 16 vCPUs (AMD EPYC, Intel Xeon).", "melt and quench of the insulator on the channel with PET-MAD, 10 runs (307 atoms): 1,372 to 2,188 s each on 16 vCPUs (AMD EPYC, Intel Xeon).", "r²SCAN relaxation of the stack in our DFT code, 10 runs (397 atoms): 341 to 829 s each on 16 vCPUs (AMD EPYC, Intel Xeon)."]}